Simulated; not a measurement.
{"formula": "As2Se2S", "space_group": "P-1", "property": "refractive index and optical absorption", "method": {"name": "r²SCAN+rVV10 by independent particles, moved to HSE06's gap, without excitons, local fields, phonons or spin–orbit coupling", "program": "dft", "known_error": "In our tests on 54 crystals with direct gaps over 1.2 eV, it missed the refractive index measured below the gap by 3% on average, while Abbe numbers were about a quarter too high, and absorption near the edge was often only half the measured."}, "notes": ["Local fields would lower the index and the absorption most for light polarised perpendicular to its chains.", "The onsets share the error of HSE06's gap. In our tests on 150 semiconductors to which it gave 1 to 4 eV, HSE06 missed the measured gap by 0.3 eV on average, and was up to about 1 eV too narrow in ionic ones.", "Coordinates of k are in the reciprocal axes of the conventional cell."], "caution": "Some of these results are doubtful; see the notes after them.", "values": {"refractive_index_at_long_wavelengths": 2.91, "electronic_permittivity": 8.44, "refractive_index_at_589_nm": 3.1, "refractive_index_at_589_nm_by_polarisation": {"nearly perpendicular to the ab plane": 2.81, "along a": 3.06, "at 12° from b": 3.41}, "birefringence_at_long_wavelengths": 0.526, "birefringence_at_589_nm": 0.601, "abbe_number": null, "onset_of_direct_absorption_at_1_per_μm_eV": 1.28, "onset_above_band_gap_eV": 0.14, "onset_of_direct_absorption_at_10_per_μm_eV": 2.63, "direct_absorption_at_589_nm_per_μm": 6.6, "efficiency_of_an_ideal_solar_cell_0.5_μm_thick_by_direct_absorption_percent": 28.5}, "measured": ["Measured on As40S20Se40 (amorphous): refractive index 2.7 (at 1550 nm)."], "structure": {"cell": {"a": 3.452, "b": 9.331, "c": 9.917, "alpha": 58, "beta": 80.83, "gamma": 79.01}, "sites": [["As", "2i", -0.2167, 0.1758, 0.3091], ["As", "2i", -0.0229, 0.7608, 0.3604], ["Se", "2i", 0.01, 1.0506, 0.1486], ["Se", "2i", 0.2318, 0.3859, 0.1756], ["S", "2i", 0.4417, 0.3398, 0.7259]], "relaxed_in": "r²SCAN+rVV10", "starting_structure": "a calculated one from the Alexandria database"}, "ground_state": {"method": "r²SCAN+rVV10", "program": "dft", "energy_above_hull_meV_per_atom": 97, "magnetic_order": "none"}, "notes_on_the_results": {"notes": ["Every transition is moved up by 0.46 eV, which makes the least direct gap 1.18 eV, as in HSE06. The band gap in HSE06 is 1.14 eV, and without phonons nothing is absorbed between the two.", "The transition across r²SCAN+rVV10's least direct gap, at the zone-boundary point k = (0, 0, 0.5), is forbidden or nearly so: its Kane energy 2|p|²/m is under 0.01 eV. The first transition at that point whose mean Kane energy is 1 eV or more lies 2.14 eV higher.", "Some polarisation reaches 1 per μm at 1.23 eV, and at 1.46 eV all of them do, a spread of 0.23 eV. The first polarisation lies at 11° from a and the last nearly perpendicular to the ac plane, 84° apart.", "Up to 8 eV, the mean ε₂, smoothed by 0.1 eV, has a peak of 11 at 5.3 eV.", "Light of 589 nm lies above the direct gap, so the index there is the real part of a complex one, which we haven't tested and which can change fast with the wavelength. The mean index rises by 0.1843 from 656 to 486 nm, for an Abbe number of 11.4, which doesn't count, since the crystal absorbs at or near those wavelengths.", "Sunlight (AM1.5G) offers 42.9 mA/cm² above the band gap of 1.14 eV, of which a film 500 nm thick on a mirror, with no reflection at its front, absorbs 36.7. With only the radiative loss of a perfect absorber with that gap, a film's efficiency would be 28.5%.", "The remaining notes are on the crystal's structure and ground state.", "The crystal's relaxation moved far from the starting structure.", "Another structure of this formula, one from our own calculations in space group P1, whose strongest bonds, judged by their lengths, form layers, lies 96 meV per atom below the crystal.", "At its size, the gap in r²SCAN+rVV10 is typically 20 to 40% too narrow, by our tests, and can be under half the real one."]}, "run_times": {"this_property": ["HSE06 single point with band energies (10 atoms, 72 k-points, bands at 6 k-points): 24 s on 32 vCPUs (AMD EPYC).", "r²SCAN+rVV10 single point with independent-particle optics (10 atoms, 144 k-points, 117 bands, k·p interpolation between the k-points): 36 s on 16 vCPUs (AMD EPYC).", "r²SCAN+rVV10 single point with independent-particle optics (10 atoms, 144 k-points, 1 k-point for the optics, 16 empty bands): 22 s on 16 vCPUs (AMD EPYC).", "Together these used 28 vCPU-minutes."]}}